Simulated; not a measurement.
{"formula": "Dy2VO5", "space_group": "P2_1/c", "property": "orbital make-up of the electronic states", "method": {"name": "r²SCAN+U (U = 1 eV on V), with Löwdin's projections of the states", "program": "our DFT code", "known_error": "In our tests on eleven compounds of Cr to Ni, VASP's U, which acts on other orbitals than our DFT code's, gave the d states 1 to 9 points more of the valence edge, in one made the lowest empty state another band's, and moved the d states' centre up by up to 0.4 eV and the anion's p down by up to 0.6 in the five where those were compared, while another choice of orbitals often changes a share by 10 to 60% of itself."}, "notes": ["Our DFT code projects the states on free atoms' orbitals, made orthogonal by Löwdin's method, and our own script averages over energy, so counts and shares are approximate.", "A shell's centre is the mean energy of the middle 80% of its filled states, over all its element's atoms, and its marks are the means around their 10% and 90% points. Its count includes its share of the bonds, so a formally empty shell has one too.", "What a shell has below the lowest energy that is counted, as in the 2s bands of N, O and F, is left out, so its count can be short.", "Energies are from the valence-band top, and states are counted down to −12 eV. A shell may have gaps between its marks, so its centre is a mean and needn't be a level. Weight in a distant band can pull a mark far out, and the centre too.", "The U lowers the filled states of the shell that it acts on and raises the empty ones, so these figures depend on its size.", "The shares of the highest filled and the lowest empty state are means over any states that are degenerate with them. Those within 0.3 eV can differ, since a flatter band nearby can outweigh that state.", "The rest of the states lies in shells that aren't named, such as most elements' outer s, or in no orbital, as between the atoms. Most metals' empty p shells aren't projected on, so their neighbours' counts and shares take in part of that weight.", "The d shell of Dy is wide enough to take in part of the neighbours' states, so its weight in the filled states can be too high.", "The remaining notes are on the crystal's structure and ground state.", "Dy is calculated as trivalent, with its 4f electrons held in the core, so their moment and levels are left out. Its PAW file is pslibrary's, regenerated with an added f projector that was set by agreement with VASP.", "r²SCAN+U can choose the wrong magnetic order, or give one to a crystal that really has none.", "A U can give moments to a compound with one d electron that really has none, as it does the metal SrVO₃, and VO₂, whose ions really pair."], "caution": "The crystal's structure or ground state is in some doubt; see the notes after the results.", "structure": {"cell": {"a": 9.171, "b": 7.018, "c": 6.703, "beta": 95.24}, "sites": [["Dy", "4e", 0.0287, 0.1184, 0.2325], ["Dy", "4e", 0.3484, 0.1476, -0.0413], ["V", "4e", 0.3075, 0.6023, -0.0386], ["O", "4e", 0.1095, 0.6421, 0.9567], ["O", "4e", 0.1042, 0.1193, 0.9104], ["O", "4e", 0.2789, 0.0829, 0.2666], ["O", "4e", 0.3775, 0.0671, 0.6391], ["O", "4e", 0.3982, 0.6757, 0.4841]], "relaxed_in": "r²SCAN+U (U = 1 eV on V)", "starting_structure": "a calculated one from the Materials Project"}, "values": {"filled_shells": {"Dy 5d": {"electrons_per_atom": 1.2, "centre_eV": -4.47, "lower_mark_eV": -5.7, "upper_mark_eV": -2.9}, "V 3d": {"electrons_per_atom": 3.0, "centre_eV": -3.98, "lower_mark_eV": -5.7, "upper_mark_eV": -0.1}, "O 2p": {"electrons_per_atom": 4.9, "centre_eV": -3.95, "lower_mark_eV": -5.5, "upper_mark_eV": -2.5}}, "shares_within_0.3_eV_of_the_valence_band_top_percent": {"V 3d": 64, "O 2p": 29, "Dy 5d": 3, "the rest": 4}, "shares_within_0.3_eV_of_the_conduction_band_bottom_percent": {"V 3d": 75, "O 2p": 18, "Dy 5d": 4, "the rest": 3}, "shares_of_the_highest_filled_state_percent": {"V 3d": 63, "O 2p": 31, "Dy 5d": 2, "the rest": 4}, "shares_of_the_lowest_empty_state_percent": {"V 3d": 78, "O 2p": 14, "Dy 5d": 6, "the rest": 3}}, "ground_state": {"method": "r²SCAN+U", "program": "our DFT code", "energy_above_hull_meV_per_atom": 41, "magnetic_order_without_4f_moments": "antiferromagnetic"}, "notes_on_the_results": {"notes": ["The remaining notes are on the crystal's structure and ground state.", "The electrons with a U may settle in several states, and this is the lowest that a search found in this cell."]}, "run_times": {"this_property": ["Our DFT code, r²SCAN+U single point with density of states (32 atoms, 48 k-points, 432-point k-mesh for the density of states, spin-polarised): 9.7 min on 16 vCPUs (AMD EPYC)."]}}